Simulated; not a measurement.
{"formula": "NaCuCoO4", "space_group": "P2/m", "property": "electric field gradients and quadrupole couplings", "method": {"name": "r²SCAN+U (U = 2.3 eV on Co)", "program": "dft", "known_error": "In our tests on 74 crystals, none a known magnet or with a U, 83 quadrupole couplings lay typically 10% from the measured ones, but small ones can be far off, and in four salts with nearly degenerate d orbitals Fe's Mössbauer splittings were mostly 1.6 to 3 times too large."}, "notes": ["The gradients are for atoms at rest. Vzz is the tensor's principal value of largest size. A coupling is the size of eQVzz/h, for the isotope's tabulated quadrupole moment Q (Stone, IAEA, INDC(NDS)-0833, 2021). A site's number counts its element's sites in the structure's order.", "The gradients are those of the magnetic state, whose order, uneven filling of the orbitals or slight distortion can give a site a gradient or an asymmetry that the structure's symmetry forbids. Where it makes a site's atoms differ, the largest is given. An NQR line leaves out the hyperfine field of that order, which would split it.", "The remaining notes are on the crystal's structure and ground state.", "r²SCAN binds monovalent Cu in oxides too weakly against divalent Cu and the metal, by about 0.1 eV for each Cu atom in our test against measurement. So it makes Cu₂O unstable against CuO and Cu, though the real one is stable.", "r²SCAN+U can choose the wrong magnetic order, or give one to a crystal that really has none."], "caution": "Some of these results are doubtful; see the notes after them.", "values": {"sites": {"Na": {"Vzz_1e21_V_per_m2": -1.2, "asymmetry": 0.31, "isotope": "23Na", "quadrupole_coupling_size_MHz": 3.02, "highest_NQR_line_MHz": 1.53}, "Cu": {"Vzz_1e21_V_per_m2": -0.41, "asymmetry": 0.54, "Vzz_axis": "along a", "isotope": "63Cu", "quadrupole_coupling_size_MHz": 2.17, "highest_NQR_line_MHz": 1.14}, "Co": {"Vzz_1e21_V_per_m2": -0.62, "asymmetry": 0.74, "isotope": "59Co", "quadrupole_coupling_size_MHz": 6.28, "highest_NQR_line_MHz": 1.27}, "O1": {"Vzz_1e21_V_per_m2": -5.03, "asymmetry": 0.83, "isotope": "17O", "quadrupole_coupling_size_MHz": 3.11, "highest_NQR_line_MHz": 0.846}, "O2": {"Vzz_1e21_V_per_m2": 4.45, "asymmetry": 0.92, "isotope": "17O", "quadrupole_coupling_size_MHz": 2.76, "highest_NQR_line_MHz": 0.739}}}, "structure": {"cell": {"a": 4.853, "b": 2.862, "c": 5.709, "beta": 108.15}, "sites": [["Na", "1a", 0, 0, 0], ["Cu", "1f", 0, 0.5, 0.5], ["Co", "1g", 0.5, 0, 0.5], ["O", "2m", 0.2349, 0, 0.6803], ["O", "2n", 0.2727, 0.5, 0.3159]], "relaxed_in": "r²SCAN+U (U = 2.3 eV on Co)", "starting_structure": "a calculated one, made by putting other elements into a structure from the Materials Project or the Crystallography Open Database and relaxing it with the learned potential PET-OMat"}, "ground_state": {"method": "r²SCAN+U", "program": "dft", "energy_above_hull_meV_per_atom": 70, "magnetic_order": "ferromagnetic"}, "notes_on_the_results": {"notes": ["By Löwdin's projections, Cu's d orbitals hold 9.00 electrons, and dxy + dx²−y² − (dxz + dyz)/2 − dz² is +0.02, with z along the axis of Vzz. These counts move charge from anions to cations, so they compare only between sites with like neighbours, and to about 0.03 electron. A positive imbalance makes Vzz more positive, but uneven p orbitals, which aren't counted, often outweigh it.", "At Na, Co, O1 and O2, a coarser mesh of k-points may change the gradient by up to a quarter, or by 0.04 × 10²¹ V/m² where it is small.", "Where the asymmetry is near 1, Vzz's sign and axis say little.", "The remaining notes are on the crystal's structure and ground state.", "One compound that might be among its lowest competing phases, Cu₅Co₁₉O₃₂ (structure by analogy, space group R3m, with 56 atoms in its primitive cell), went uncalculated, so the energy above the hull may be too low.", "The crystal comes out as a metal with its U, which suits insulators: a U favours moments, and an order of charges or orbitals that would open a gap can be missed."]}, "run_times": {"this_property": ["r²SCAN+U single point with electric field gradients, 2 runs (7 atoms, spin-polarised): 64 s (2,400 k-points) and 2.5 min (5,040 k-points) on 16 vCPUs.", "r²SCAN+U single point (7 atoms, 1,280 k-points, spin-polarised): 37 s on 16 vCPUs (Intel Xeon).", "Together these used 66 vCPU-minutes."]}}